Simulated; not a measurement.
{"material": "amorphous SiO₂/largely crystalline HfO₂ with an oxide layer of 75% U and 25% Te", "family": "dipole layers between amorphous silica and largely crystalline hafnia", "design": {"dopant": "Te", "codopant": "U", "share": 75}, "added_cations_1e14_per_cm2": {"Te": 1.81, "U": 5.44}, "method": "Learned potentials made this structure. NEP89 quenched the two films, and PET-MAD relaxed them, and then, with every mass set to 25 u, melted the middle of the stack at 5000 K, held it at 3200 K for 4.5 ps, cooled it to 1400 K in 9 ps and then to 100 K, and relaxed it. r²SCAN at 500 eV (PAW, Γ point, dipole correction) then relaxed it for up to 12 steps, towards 0.12 eV/Å. Atoms tagged 0 stayed where the potentials put them, and those tagged 2 moved as one body. The undoped stacks' and crystalline oxides' values were calculated beforehand in the DFT code, with the same PAW files. A threshold shift is the vacuum step of a blank, which is the same stack with a layer of HfO₂, less this stack's.", "check_against_measurements": "This method missed its check: for six elements, differences between mean shifts were 0.32 V off, where 0.25 was allowed and predicting no change gives 0.44. That supports a large change's direction, and not its size. The other quantities are unchecked. No measured shift was compared for Te. No measured shift was compared for U.", "limits": "There is no silicon channel, gate metal or fixed charge, and the layer was put at the interface by hand. The potentials have no explicit long-range electrostatics. PET-MAD's energies favour large dipoles more than r²SCAN's do, so it probably exaggerates differences between layers. The slab's free faces can set its gap. The melt's height is fixed by an assumed volume for each oxide, which the added thickness mostly repeats.", "note": "This is one small glass. Its step scatters from glass to glass by 0.6 to 1.2 V, depending on the layer, so only the mean of many is a prediction. A state's shares are as the DFT code divides it among the atoms, and another division would give other shares.", "zero_of_the_shifts": "The blank only adds HfO₂ to HfO₂, which should shift nothing, yet its vacuum step lies 0.26 ± 0.05 V from that of the stack with no layer, for an unknown cause. So the zero of these shifts is unsure by about that much, and those from the blank were mostly more negative than the measured ones.", "threshold_shift_of_all_cells_V": {"mean": -0.305, "standard_error": 0.071, "cells": 121, "mean_from_the_stack_with_no_layer": -0.029}, "r2SCAN": {"vacuum_step_hafnia_less_silica_eV": -0.969, "slab_gap_eV": 1.644, "highest_filled_state_shares": {"O": 0.93, "Si": 0.0, "Hf": 0.05, "U": 0.02, "Te": 0.0}, "lowest_empty_state_shares": {"O": 0.09, "Si": 0.0, "Hf": 0.0, "U": 0.91, "Te": 0.0}, "threshold_shift_V": -0.086, "largest_force_left_eV_per_angstrom": 0.344, "dopants": {"Te": {"effective_coordination_number": 3.41, "oxygen_bond_angstrom": 1.923, "share_of_its_oxygens_on_Si": 0.57, "share_of_its_oxygens_on_Hf": 0.0}, "U": {"effective_coordination_number": 4.53, "oxygen_bond_angstrom": 2.025, "share_of_its_oxygens_on_Si": 0.04, "share_of_its_oxygens_on_Hf": 0.59}}, "Si_O_Si_bridges": 45, "oxygens_on_one_Si": 6, "O_O_bonds": 0}, "structure_from_the_learned_potentials": {"cell_angstrom": [10.5, 10.5, 31.0], "elements": "O Si O O O Si Si Si Si O O Si O O Si O O Si O O O Si O O O O O Si Si Si O O O O O Si O Si O Si O O O Si Si O O O Si Si O O Si O Si O O O O O O Si O O Si O O O O O O Si Hf O O Hf O Hf O Hf O O Hf O Hf O O O O O Hf Hf Hf O O Hf O O O Hf O Hf O Hf O O O O Hf Hf Hf Hf O Hf O O O Hf O O O O O Hf O Hf O O O O Hf O O O O Hf O O O O O Hf O O O O O O O O O O O O U O O O Te U U O O U O O O U O Te O U O O", "tags": "000101101000011110101101111000110100010111000001100111101000011001010111222211211122221111112221221122221111221112222112212122111112211121222211111111111111111111111111111111", "positions_angstrom": [[9.705, 2.914, 5.544], [5.353, 4.503, 6.955], [2.316, 9.972, 6.069], [6.197, 3.508, 10.81], [0.91, 6.389, 7.884], [8.84, 5.11, 13.637], [6.15, 9.296, 11.299], [0.956, 6.766, 6.285], [1.892, 7.199, 11.937], [6.154, 0.969, 8.15], [7.594, 1.298, 5.982], [10.492, 2.656, 8.694], [0.578, 3.699, 7.599], [7.236, 8.682, 10.299], [4.836, 2.661, 11.179], [1.786, 7.32, 10.32], [1.042, 10.208, 10.992], [9.18, 1.547, 6.32], [5.119, 10.004, 10.311], [6.654, 5.392, 6.575], [4.538, 6.369, 19.895], [4.345, 8.309, 13.384], [1.204, 1.643, 9.072], [3.428, 4.226, 15.393], [0.278, 3.16, 17.436], [0.318, 8.839, 19.668], [1.176, 3.354, 11.894], [7.882, 5.614, 7.581], [3.874, 9.891, 6.605], [2.011, 6.292, 9.07], [0.445, 7.365, 12.595], [6.534, 6.151, 10.313], [5.508, 2.968, 6.438], [2.303, 5.669, 12.31], [10.183, 0.298, 5.971], [0.75, 9.684, 6.534], [4.953, 0.424, 5.902], [7.704, 7.216, 9.86], [9.308, 1.839, 7.919], [2.291, 4.378, 11.33], [9.509, 0.144, 9.914], [3.744, 3.784, 11.485], [0.666, 5.363, 5.462], [6.073, 1.426, 6.584], [3.725, 6.947, 6.767], [9.153, 5.271, 6.736], [5.13, 4.514, 8.576], [2.032, 4.827, 9.778], [10.1, 3.008, 11.658], [10.303, 4.247, 6.277], [4.221, 5.457, 6.31], [9.863, 3.22, 10.066], [0.612, 0.141, 9.447], [9.653, 2.683, 19.739], [6.335, 4.652, 9.69], [3.804, 10.355, 8.169], [2.142, 10.196, 18.21], [2.442, 7.147, 5.831], [4.506, 8.368, 6.53], [0.769, 9.697, 8.167], [0.193, 8.203, 6.068], [9.426, 7.604, 12.17], [6.822, 10.408, 12.298], [7.91, 7.113, 8.231], [4.909, 0.551, 9.119], [2.909, 8.205, 12.646], [7.689, 4.542, 8.802], [4.366, 1.884, 9.839], [3.37, 6.848, 8.364], [5.479, 8.16, 12.226], [9.118, 7.059, 10.656], [9.95, 10.492, 11.49], [0.909, 6.716, 25.099], [0.901, 2.714, 23.531], [0.909, 5.24, 23.716], [4.407, 1.462, 25.112], [0.972, 4.301, 20.036], [2.938, 0.093, 20.187], [2.659, 5.566, 25.532], [4.272, 2.611, 21.473], [8.343, 4.318, 17.152], [0.508, 8.917, 16.452], [6.156, 4.126, 24.006], [6.159, 0.314, 25.538], [0.905, 1.459, 25.111], [7.905, 10.493, 23.717], [1.835, 6.957, 19.395], [2.647, 6.614, 21.685], [3.15, 7.64, 17.184], [4.48, 3.88, 19.865], [9.491, 10.418, 20.316], [6.221, 10.045, 19.896], [7.907, 6.715, 25.102], [4.404, 7.963, 23.524], [0.907, 10.494, 23.71], [0.776, 2.588, 21.363], [2.656, 2.756, 25.486], [7.902, 2.716, 23.526], [2.611, 1.46, 21.693], [3.844, 6.153, 16.082], [6.16, 8.006, 25.479], [7.906, 1.464, 25.11], [4.408, 10.491, 23.723], [2.657, 4.124, 24.01], [5.252, 5.039, 17.063], [9.704, 1.301, 21.856], [6.151, 3.67, 21.877], [2.712, 3.945, 21.848], [6.157, 9.377, 24.007], [9.656, 9.38, 23.996], [6.163, 5.183, 20.315], [2.794, 5.229, 20.188], [4.826, 1.017, 20.411], [4.408, 6.71, 25.107], [2.651, 8.008, 25.477], [9.649, 2.76, 25.488], [7.903, 7.965, 23.517], [0.897, 7.751, 21.348], [8.101, 1.673, 16.016], [9.658, 5.571, 25.53], [4.406, 5.239, 23.716], [7.82, 6.173, 19.76], [9.657, 8.011, 25.467], [4.43, 7.78, 21.39], [4.404, 2.712, 23.527], [2.656, 9.377, 24.002], [8.521, 6.64, 13.129], [10.196, 6.058, 18.172], [9.634, 3.891, 21.932], [6.242, 6.55, 21.772], [8.115, 2.62, 21.407], [9.658, 0.316, 25.528], [6.157, 5.564, 25.53], [6.067, 9.124, 21.821], [1.701, 5.946, 15.898], [8.091, 7.525, 21.351], [2.652, 0.314, 25.53], [4.486, 7.201, 14.538], [7.906, 5.243, 23.714], [0.909, 7.965, 23.513], [6.154, 2.757, 25.481], [9.655, 4.128, 24.011], [4.364, 9.087, 19.798], [7.535, 4.463, 14.392], [9.683, 9.07, 21.904], [7.017, 9.831, 14.916], [9.858, 6.54, 21.284], [9.286, 9.244, 12.292], [2.406, 2.138, 16.519], [7.515, 3.727, 19.758], [4.953, 1.741, 12.471], [2.624, 9.199, 21.725], [4.449, 9.877, 13.916], [2.772, 2.071, 19.006], [1.232, 7.983, 17.841], [9.63, 0.351, 18.153], [9.788, 1.473, 12.169], [0.675, 2.626, 14.625], [7.183, 3.467, 16.027], [4.014, 3.297, 17.599], [1.053, 1.41, 17.872], [0.88, 0.861, 20.064], [2.793, 4.71, 17.999], [9.47, 4.612, 19.113], [10.055, 5.14, 14.67], [7.977, 8.936, 19.934], [6.603, 10.313, 17.936], [1.28, 4.147, 15.355], [5.289, 2.042, 17.274], [5.905, 0.609, 13.835], [9.178, 4.104, 12.4], [8.149, 10.144, 16.622], [8.396, 8.392, 16.969], [7.598, 0.907, 20.497]]}, "structure_after_r2SCAN": {"cell_angstrom": [10.5, 10.5, 31.0], "elements": "O Si O O O Si Si Si Si O O Si O O Si O O Si O O O Si O O O O O Si Si Si O O O O O Si O Si O Si O O O Si Si O O O Si Si O O Si O Si O O O O O O Si O O Si O O O O O O Si Hf O O Hf O Hf O Hf O O Hf O Hf O O O O O Hf Hf Hf O O Hf O O O Hf O Hf O Hf O O O O Hf Hf Hf Hf O Hf O O O Hf O O O O O Hf O Hf O O O O Hf O O O O Hf O O O O O Hf O O O O O O O O O O O O U O O O Te U U O O U O O O U O Te O U O O", "tags": "000101101000011110101101111000110100010111000001100111101000011001010111222211211122221111112221221122221111221112222112212122111112211121222211111111111111111111111111111111", "positions_angstrom": [[9.705, 2.914, 5.544], [5.353, 4.503, 6.955], [2.316, 9.972, 6.069], [6.113, 3.576, 10.835], [0.91, 6.389, 7.884], [8.776, 5.195, 13.52], [6.207, 9.34, 11.316], [0.956, 6.766, 6.285], [1.952, 7.3, 11.903], [6.154, 0.969, 8.15], [7.594, 1.298, 5.982], [10.492, 2.656, 8.694], [0.578, 3.699, 7.599], [7.272, 8.7, 10.313], [4.796, 2.655, 11.174], [1.8, 7.368, 10.288], [1.07, 10.255, 10.996], [9.18, 1.547, 6.32], [5.169, 10.044, 10.33], [6.654, 5.392, 6.575], [4.715, 7.154, 19.95], [4.356, 8.452, 13.365], [1.204, 1.643, 9.072], [3.463, 4.563, 15.548], [0.551, 3.783, 17.407], [0.282, 9.54, 19.614], [1.036, 3.6, 12.018], [7.882, 5.614, 7.581], [3.874, 9.891, 6.605], [2.011, 6.292, 9.07], [0.493, 7.401, 12.557], [6.561, 6.174, 10.312], [5.508, 2.968, 6.438], [2.45, 5.792, 12.279], [10.183, 0.298, 5.971], [0.75, 9.684, 6.534], [4.953, 0.424, 5.902], [7.732, 7.238, 9.855], [9.308, 1.839, 7.919], [2.264, 4.45, 11.382], [9.529, 0.187, 9.923], [3.612, 3.654, 11.572], [0.666, 5.363, 5.462], [6.073, 1.426, 6.584], [3.725, 6.947, 6.767], [9.153, 5.271, 6.736], [5.13, 4.514, 8.576], [2.033, 4.847, 9.813], [10.026, 3.096, 11.661], [10.303, 4.247, 6.277], [4.221, 5.457, 6.31], [9.883, 3.25, 10.056], [0.628, 0.145, 9.444], [9.823, 3.438, 19.783], [6.332, 4.677, 9.691], [3.804, 10.355, 8.169], [2.363, 10.663, 18.46], [2.442, 7.147, 5.831], [4.506, 8.368, 6.53], [0.769, 9.697, 8.167], [0.193, 8.203, 6.068], [9.481, 7.667, 12.117], [6.916, 10.41, 12.339], [7.91, 7.113, 8.231], [4.909, 0.551, 9.119], [2.929, 8.371, 12.594], [7.689, 4.542, 8.802], [4.351, 1.892, 9.816], [3.37, 6.848, 8.364], [5.499, 8.224, 12.238], [9.177, 7.112, 10.605], [9.987, 10.56, 11.495], [1.109, 7.55, 25.171], [1.101, 3.548, 23.603], [1.109, 6.073, 23.787], [4.607, 2.296, 25.183], [1.136, 5.07, 20.079], [3.142, 0.859, 20.314], [2.859, 6.399, 25.603], [4.452, 3.42, 21.565], [8.562, 4.856, 17.082], [0.556, 10.357, 16.705], [6.356, 4.959, 24.077], [6.359, 1.148, 25.609], [1.105, 2.293, 25.182], [8.105, 11.326, 23.788], [1.925, 7.756, 19.512], [2.844, 7.416, 21.761], [2.728, 8.198, 16.953], [4.636, 4.651, 19.926], [9.604, 11.257, 20.448], [6.407, 10.851, 19.965], [8.107, 7.549, 25.173], [4.604, 8.796, 23.595], [1.107, 11.328, 23.781], [0.972, 3.379, 21.428], [2.856, 3.59, 25.557], [8.102, 3.549, 23.597], [2.782, 2.277, 21.77], [3.704, 6.522, 16.154], [6.36, 8.839, 25.551], [8.106, 2.297, 25.181], [4.608, 11.324, 23.794], [2.857, 4.957, 24.081], [5.277, 5.576, 17.085], [9.876, 2.143, 21.94], [6.351, 4.507, 21.923], [2.901, 4.765, 21.903], [6.357, 10.211, 24.079], [9.856, 10.214, 24.067], [6.365, 5.995, 20.348], [2.94, 6.048, 20.24], [5.002, 1.815, 20.516], [4.608, 7.544, 25.178], [2.851, 8.842, 25.548], [9.849, 3.593, 25.559], [8.103, 8.799, 23.588], [1.088, 8.54, 21.448], [8.269, 2.204, 15.961], [9.858, 6.404, 25.601], [4.606, 6.073, 23.788], [8.072, 6.937, 19.873], [9.857, 8.844, 25.538], [4.639, 8.567, 21.475], [4.604, 3.545, 23.598], [2.856, 10.21, 24.073], [8.514, 6.74, 13.043], [10.357, 6.714, 18.142], [9.822, 4.696, 21.98], [6.422, 7.359, 21.821], [8.284, 3.468, 21.492], [9.858, 1.149, 25.599], [6.357, 6.397, 25.601], [6.242, 9.957, 21.897], [1.627, 6.192, 15.704], [8.291, 8.308, 21.46], [2.852, 1.147, 25.602], [4.413, 7.385, 14.554], [8.107, 6.076, 23.786], [1.109, 8.798, 23.584], [6.354, 3.59, 25.552], [9.855, 4.961, 24.082], [4.59, 9.868, 19.884], [7.499, 4.694, 14.403], [9.924, 9.903, 21.964], [7.3, 10.181, 15.044], [10.068, 7.365, 21.503], [9.345, 9.298, 12.278], [2.582, 2.368, 16.63], [7.683, 4.501, 19.753], [5.03, 1.697, 12.416], [2.807, 9.996, 21.809], [4.602, 9.967, 13.979], [2.852, 2.76, 19.091], [1.177, 8.832, 17.951], [9.656, 1.248, 18.327], [9.816, 1.542, 12.171], [0.715, 2.726, 14.86], [7.314, 3.905, 16.14], [4.113, 3.908, 17.796], [1.169, 1.857, 17.842], [1.033, 1.537, 20.134], [2.917, 5.45, 18.062], [9.666, 5.25, 19.053], [10.097, 5.164, 14.407], [8.137, 9.738, 20.081], [6.921, 10.886, 17.964], [1.295, 4.367, 15.318], [5.426, 2.649, 17.625], [6.042, 0.709, 13.843], [8.953, 4.114, 12.31], [8.48, 10.71, 16.701], [8.887, 9.003, 17.217], [7.749, 1.742, 20.591]]}, "run_times": ["melt and quench of 2 cells with the learned potential PET-MAD, 64 runs (174 atoms): 2,227 to 6,177 s each on 4 vCPUs (AMD EPYC, Intel Xeon).", "r²SCAN relaxation, 127 runs (174 atoms): 573 to 6,241 s each on 16 vCPUs (AMD EPYC, Intel Xeon).", "HSE06 single point, 4 runs (174 atoms): 844 to 1,177 s each on 16 vCPUs (AMD EPYC)."]}